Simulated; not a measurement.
{"formula": "YbSe", "space_group": "Fm-3m", "property": "relaxed structure and ground state", "method": {"name": "r²SCANh", "program": "our DFT code", "in_general": "The crystal is relaxed with density functional theory in our DFT code, a plane-wave PAW code, using r²SCANh, a hybrid of r²SCAN with a tenth of exact exchange, with spin. DFT starts from a learned potential's guess (PET-MAD or PET-OMat) where that lies near the starting structure, and from the starting structure too where the guess goes far. A few collinear magnetic orders are tried wherever a moment survives, and the relaxation keeps the starting symmetry unless such an order lowers it. All this is at 0 K, for perfectly ordered crystals, without zero-point energy, spin–orbit coupling, a Hubbard U or long-range dispersion forces. Here r²SCAN relaxes each crystal first and searches its magnetic orders. r²SCANh then relaxes it again on a coarser k-mesh, and its energy is corrected to the usual mesh by the change that r²SCAN shows between the two. That leaves an error of about 2 meV per atom in an insulator, and up to 20 in a metal. Where both functionals give a crystal no moments and a gap of over 0.15 eV, and r²SCAN shows that the coarser mesh displaces its structure, that is corrected in the same way.", "caveats": ["With divalent ytterbium a hybrid's gap can depend on the code. In HSE06, on the same structures of YbS, YbSe and YbTe, VASP's gap was narrower than that of our DFT code by 12 to 17%, which is about 0.1 eV. In those DFT code is probably nearer to HSE06's own result, since its all-electron and PAW gaps differed by 1% in YbSe, though no independent code has confirmed that. YbB₆ went the other way, with a small gap in VASP and none in our DFT code."]}, "notes": ["Yb's 4f electrons are in the valence. Functionals often place such levels poorly, and we haven't tested r²SCANh on them."], "structure": {"cell": {"a": 5.889}, "sites": [["Yb", "4a", 0, 0, 0], ["Se", "4b", 0.5, 0.5, 0.5]], "relaxed_in": "r²SCANh", "starting_structure": "a measured one from the Crystallography Open Database", "before_relaxation": {"space_group": "Fm-3m", "cell": {"a": 5.867}, "sites": [["Yb", "4a", 0, 0, 0], ["Se", "4b", 0.5, 0.5, 0.5]]}}, "values": {"volume_Å3_per_atom": 25.53, "density_g_per_cm3": 8.2, "formation_energy_eV_per_atom": -2.331, "band_gap_eV": 0.35, "least_direct_gap_eV": 0.5, "magnetic_order": "none"}, "measured": ["Measured at an unlisted temperature: a = 5.867 Å (Wyckoff, Crystal Structures, volume 1, 1963; COD 9008774). The relaxed volume is 1.1% larger."], "notes_on_the_results": {"notes": ["Relaxed YbSe: space group Fm-3m, 2 atoms in the primitive cell, 25.53 Å³ per atom, 8.20 g/cm³", "Neighbours: Yb has 6 Se at 2.94 Å [YbSe₆ octahedron]. Se has 6 Yb at 2.94 Å.", "Formation energy: −2.331 eV per atom, from fcc Yb (space group Fm-3m) and trigonal Se (space group P3_121).", "Magnetism: no moments. No lower state with moments came from a search in r²SCAN.", "r²SCAN had relaxed the crystal to 24.69 Å³ per atom.", "Band gap (r²SCANh): 0.35 eV, indirect, from Γ to X. The least direct gap is 0.50 eV, at X. On this structure r²SCAN has no gap."]}, "run_times": {"this_calculation": ["Our DFT code, r²SCAN single point, 6 runs (2 atoms): from 3 s (10×10×10 k-mesh, light settings) to 8 s (16×16×16 k-mesh) on 4 vCPUs (Intel Xeon), summing to 33 s.", "Our DFT code, r²SCAN relaxation, 2 runs (2 atoms): 15 s (12×12×12 k-mesh, 5 steps) and 21 s (16×16×16 k-mesh, 4 steps) on 4 vCPUs (Intel Xeon).", "Our DFT code, r²SCANh relaxation (2 atoms, 1,024 k-points, 4 steps): 2.0 min on 16 vCPUs (Intel Xeon).", "Our DFT code, r²SCAN single point with band energies (2 atoms, 1,024 k-points, bands at 145 k-points): 6 s on 4 vCPUs (Intel Xeon).", "Our DFT code, r²SCANh single point (2 atoms, 7×7×7 k-mesh): 8 s on 16 vCPUs (Intel Xeon).", "Our DFT code, r²SCANh single point with band energies, 2 runs (2 atoms, 7×7×7 k-mesh): 12 s (bands at 2 k-points) and 15 s (bands at 3 k-points) on 16 vCPUs.", "Together these used 47 vCPU-minutes."]}}